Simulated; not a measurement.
{"formula": "GaS", "space_group": "R-3m", "property": "dielectric response", "method": {"name": "r²SCAN perturbation theory for the field, and r²SCAN+rVV10 finite displacements for the vibrations, at 0 K", "program": "dft", "known_error": "In our tests against measurements, in r²SCAN, electronic permittivities of main-group and closed-shell compounds were typically 4% too high (65 crystals), and static ones under 20 were 4% off (85, mostly measured at room temperature)."}, "notes": ["The indices and the reflectance, at normal incidence, hold well below the gap and above the vibrations, and the polarisability is by Clausius and Mossotti's relation. A single permittivity is a mean over directions, and the single index and the reflectance follow from the mean electronic permittivity. The principal indices are listed lowest first, and the birefringence is their spread.", "Tensors have x along a and y in the plane of a and b, and a Born tensor is that of the atom at its site's listed position, with a row for each direction of the field.", "The listed frequencies are harmonic, at Γ and transverse, with each degenerate set given once. Stability away from Γ wasn't calculated.", "The remaining notes are on the crystal's structure and ground state.", "A real form can lie above another if it is made at high pressure or temperature. DFT can also misrank two forms, as r²SCAN puts rutile above anatase, and hcp Co above bcc.", "The gap in r²SCAN+rVV10 is typically 20 to 30% too narrow, by our tests."], "values": {"static_permittivity": 8.14, "electronic_permittivity": 5.85, "ionic_permittivity": 2.29, "refractive_index": 2.42, "principal_refractive_indices": [2.218, 2.512, 2.512], "birefringence": 0.294, "reflectance_below_the_gap": 0.172, "electronic_polarisability_Å3_per_formula_unit": 6.37, "static_permittivity_tensor": [[9.51, 0, 0], [0, 9.51, 0], [0, 0, 5.4]], "electronic_permittivity_tensor": [[6.31, 0, 0], [0, 6.31, 0], [0, 0, 4.92]], "born_charges_e": [{"site": "Ga", "mean": 1.86, "tensor": [[2.3, 0, 0], [0, 2.3, 0], [0, 0, 0.97]]}, {"site": "S", "mean": -1.86, "tensor": [[-2.3, 0, 0], [0, -2.3, 0], [0, 0, -0.97]]}], "infrared_active_frequencies_cm-1": [293, 321], "permittivity_that_each_adds": [2.13, 0.16], "other_optical_frequencies_cm-1": [76, 188, 290, 366], "highest_polar_longitudinal_frequency_cm-1": 360}, "measured": ["Measured on GaS (hexagonal, P63/mmc): electronic permittivity 6.7 (in the basal plane).", "Measured on GaS (P63/mmc): electronic permittivity 7.2 (in the basal plane, at 295 K, by far-infrared transmission, on a single crystal).", "Measured on GaS (beta, hexagonal layered, P63/mmc): electronic permittivity 6.54 (single crystal, in the basal plane, 300 K, refractive index dispersion from transmission and reflection).", "Measured on GaS (3R rhombohedral R-3m): highest zone-centre phonon 362 cm⁻¹ (film, Raman).", "Measured on GaS (P63/mmc): refractive index 2.715 (at 633 nm).", "Measured on GaS (P63/mmc): static permittivity 8.63 (average over crystal directions)."], "structure": {"cell": {"a": 3.588, "c": 23.256}, "sites": [["Ga", "6c", 0, 0, 0.0523], ["S", "6c", 0, 0, 0.2351]], "relaxed_in": "r²SCAN+rVV10", "starting_structure": "a calculated one from the Materials Project"}, "ground_state": {"method": "r²SCAN+rVV10", "program": "dft", "energy_above_hull_meV_per_atom": 6, "magnetic_order": "none"}, "notes_on_the_results": {"notes": ["Of the 2.29 that the ions add to the mean permittivity, 2.13 comes from the vibration at 293 cm⁻¹ (kinetic energy 69% S and 31% Ga). The polar vibrations' mean frequency, weighted by what each adds and taken over inverse squares, is 295 cm⁻¹.", "The lowest optical vibration's kinetic energy is 72% Ga and 28% S, and the highest one's 53% Ga and 47% S.", "The structure's symmetry forbids piezoelectricity.", "The remaining notes are on the crystal's structure and ground state.", "The crystal lies 6 meV per atom above another structure of this formula, a measured one (COD 9008966) in space group P6_3/mmc."]}, "run_times": {"this_property": ["r²SCAN+rVV10 finite-difference Γ-point phonons with their ground state (4 atoms, 242 k-points): 22 s on 16 vCPUs (AMD EPYC).", "r²SCAN DFPT permittivity and Born charges with their ground state (4 atoms, 242 k-points, 1,936-point k-mesh for the field's response in a reduced basis): 2.6 min on 16 vCPUs (AMD EPYC).", "Together these used 47 vCPU-minutes."]}}